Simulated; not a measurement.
{"material": "amorphous Sc₀.₉Mg₀.₁O₁.₂₄N₀.₁₄ on GaP", "family": "amorphous insulators on silicon, germanium and other cubic channels", "design": {"channel": "GaP", "host": "Sc", "guest": "Mg", "share": 0.1, "nitrogen": 0.1}, "what": "one cell of amorphous Sc₀.₉Mg₀.₁O₁.₂₄N₀.₁₄", "formula": "Mg5Sc43N7O59", "method": "Quenched from the melt with the learned potential PET-MAD, which also gave the vibrations, and relaxed with its cell in r²SCAN (our DFT code). The gap with vibrations is from one snapshot, so its difference from the gap at rest is noisy. A gap is at Γ. It passes over one filled level for every 20 anions, and up to as many empty ones that are spread over fewer than ten atoms. Our DFT code is version 0.2.0, and VASP is version 6.6.1, in our patched build r10. PET-MAD gives forces in two ways, as the gradient of its energy and by a quicker direct prediction, which needn't agree with it. This cell was quenched with the gradient, and the glasses in the method's own check against measurements with the direct forces. The optical permittivity is from r²SCAN in VASP.", "check_against_measurements": {"summary": "This method failed its check, against internal photoemission from one group on 12 channels and photoemission from seven groups on silicon. Between channels, a change in the insulator's conduction edge over the channel's valence edge was 0.68 eV off (root mean square), where 0.5 was allowed and predicting no change gives 0.70. A change of insulator was 0.69 eV off for electrons, against 0.64, and 0.87 for holes, against 0.92. Without silica, both were about twice as far off as predicting no change. Against internal photoemission, the conduction edges of insulators other than silica lay 0.5 eV too low on silicon, on average, and 0.5 eV too high on germanium. Barriers for holes were 0.7 eV too high on average, and Al₂O₃'s and HfO₂'s on silicon 0.9 to 2.3 eV too high. Nine of the alloy channels weren't compared, SiGe among them. The channel's gap, which the barrier for electrons subtracts, is unchecked, as are the density, the permittivity and the bonds.", "properties": {}}, "caveats": ["By our own rule, a cell is partly crystallised if its cations' strongest Bragg peak is over half a perfect crystal's. Glassy ones have 0.15 to 0.4 of it, and some lie between.", "The hybrid's gaps of these glasses can miss those of real films by about 2 eV either way. Silica's is 9.9 eV against a measured 8.9 (Afanas'ev and Stesmans, 2000)."], "quench_ps": 14.4, "partly_crystallised": false, "density_g_cm3": 3.487, "optical_permittivity_zz": 4.237, "gap_ev": {"r2scan": 3.672, "hse06": 4.631, "dielectric_dependent_pbe0": 5.258, "dielectric_dependent_pbe0_with_vibrations": 5.061}, "cations": {"Mg": {"anions_around": 4.6, "median_bond_angstrom": 2.053}, "Sc": {"anions_around": 5.651, "median_bond_angstrom": 2.103}}, "largest_force_left_ev_angstrom": 0.052, "structure_from_learned_potential": {"lattice_angstrom": [[11.45, 0.0, 0.0], [0.0, 11.45, 0.0], [0.0, 0.0, 11.45]], "sites_fractional": [["O", 0.8681, 0.8412, 0.5081], ["O", 0.8543, 0.0329, 0.6713], ["Sc", 0.4897, 0.3214, 0.4994], ["Sc", 0.2716, 0.8301, 0.4758], ["Sc", 0.036, 0.831, 0.8713], ["O", 0.0703, 0.4116, 0.9846], ["O", 0.9034, 0.2792, 0.2467], ["Sc", 0.9755, 0.5686, 0.9923], ["Sc", 0.4069, 0.1467, 0.0206], ["O", 0.1811, 0.2813, 0.7605], ["Mg", 0.265, 0.2494, 0.2615], ["N", 0.0065, 0.9774, 0.2039], ["O", 0.2999, 0.6908, 0.368], ["Sc", 0.6518, 0.8315, 0.3363], ["Sc", 0.7858, 0.4176, 0.2724], ["Sc", 0.0892, 0.0931, 0.4509], ["Sc", 0.1239, 0.1243, 0.8177], ["N", 0.2977, 0.1095, 0.1607], ["Sc", 0.0806, 0.6528, 0.6869], ["O", 0.6334, 0.8638, 0.87], ["O", 0.1136, 0.922, 0.4713], ["O", 0.8191, 0.2833, 0.0125], ["Sc", 0.3311, 0.515, 0.3793], ["Sc", 0.9884, 0.2853, 0.0768], ["O", 0.8147, 0.8276, 0.2592], ["O", 0.5029, 0.1644, 0.6094], ["O", 0.3842, 0.8779, 0.6288], ["Mg", 0.9023, 0.1871, 0.5899], ["O", 0.6882, 0.742, 0.0533], ["Sc", 0.154, 0.3221, 0.5784], ["O", 0.0972, 0.9548, 0.7649], ["O", 0.9474, 0.7792, 0.7196], ["Sc", 0.8681, 0.9108, 0.1044], ["O", 0.5565, 0.2322, 0.1026], ["O", 0.161, 0.4755, 0.4098], ["Sc", 0.8729, 0.6553, 0.2275], ["Sc", 0.0379, 0.3588, 0.3462], ["N", 0.3185, 0.4896, 0.8857], ["O", 0.6045, 0.4649, 0.0853], ["O", 0.4595, 0.2562, 0.8701], ["O", 0.4606, 0.5542, 0.258], ["O", 0.6478, 0.7297, 0.4738], ["O", 0.9485, 0.589, 0.5764], ["Sc", 0.5352, 0.7988, 0.73], ["Sc", 0.0597, 0.6133, 0.4353], ["O", 0.7092, 0.6039, 0.278], ["O", 0.3758, 0.967, 0.4083], ["O", 0.6285, 0.9833, 0.4147], ["N", 0.2945, 0.0792, 0.8399], ["Sc", 0.4994, 0.9994, 0.5363], ["Sc", 0.5141, 0.3662, 0.2211], ["Sc", 0.989, 0.9286, 0.6229], ["Sc", 0.8025, 0.701, 0.59], ["O", 0.1856, 0.4955, 0.6612], ["Sc", 0.7371, 0.9857, 0.7918], ["O", 0.6782, 0.1301, 0.8582], ["O", 0.9823, 0.3337, 0.5203], ["O", 0.6992, 0.7021, 0.7353], ["O", 0.9205, 0.508, 0.348], ["Mg", 0.8552, 0.4337, 0.57], ["Sc", 0.6095, 0.5582, 0.4272], ["O", 0.9515, 0.7288, 0.0688], ["Mg", 0.8721, 0.1111, 0.2704], ["O", 0.0248, 0.7249, 0.3017], ["O", 0.5161, 0.8059, 0.2217], ["O", 0.0639, 0.152, 0.9899], ["O", 0.7781, 0.2948, 0.6549], ["O", 0.3892, 0.3361, 0.3453], ["N", 0.9119, 0.0669, 0.4373], ["O", 0.8638, 0.5001, 0.1212], ["Sc", 0.3944, 0.9751, 0.23], ["O", 0.1958, 0.7519, 0.8066], ["Sc", 0.5297, 0.8422, 0.0092], ["Sc", 0.6347, 0.264, 0.7426], ["Sc", 0.7684, 0.7417, 0.8988], ["Sc", 0.1158, 0.7775, 0.146], ["O", 0.1308, 0.3428, 0.1909], ["O", 0.4785, 0.6229, 0.7301], ["Sc", 0.3569, 0.7057, 0.2012], ["Sc", 0.6938, 0.1588, 0.0326], ["O", 0.4502, 0.6783, 0.0412], ["Sc", 0.7489, 0.4398, 0.9868], ["O", 0.531, 0.3923, 0.6643], ["Sc", 0.5903, 0.6288, 0.1465], ["O", 0.7749, 0.0527, 0.1384], ["O", 0.4463, 0.517, 0.504], ["O", 0.6347, 0.4144, 0.8568], ["Sc", 0.9605, 0.8906, 0.36], ["Sc", 0.2213, 0.4512, 0.0798], ["O", 0.3303, 0.3241, 0.5909], ["Sc", 0.3621, 0.2093, 0.737], ["O", 0.2689, 0.8606, 0.1936], ["N", 0.2126, 0.6315, 0.0948], ["Sc", 0.4691, 0.4076, 0.9534], ["O", 0.4911, 0.0001, 0.0666], ["O", 0.6294, 0.9391, 0.6508], ["Sc", 0.2852, 0.9075, 0.7803], ["O", 0.0786, 0.1379, 0.6185], ["Sc", 0.1577, 0.4413, 0.8274], ["O", 0.823, 0.572, 0.9012], ["O", 0.8634, 0.897, 0.9172], ["O", 0.4117, 0.8221, 0.8686], ["Sc", 0.1448, 0.0335, 0.0987], ["Sc", 0.3101, 0.6696, 0.9251], ["Mg", 0.7634, 0.9853, 0.5234], ["O", 0.7184, 0.5351, 0.5699], ["O", 0.0551, 0.5868, 0.8456], ["O", 0.369, 0.3606, 0.0944], ["Sc", 0.3718, 0.4933, 0.6695], ["O", 0.1639, 0.2396, 0.4032], ["N", 0.6329, 0.3811, 0.3637], ["O", 0.1541, 0.715, 0.5457], ["O", 0.1306, 0.8867, 0.0041], ["Sc", 0.6298, 0.5343, 0.7229]]}, "structure_after_r2scan": {"lattice_angstrom": [[11.209, -0.055, 0.22], [-0.055, 11.696, -0.17], [0.22, -0.17, 11.255]], "sites_fractional": [["O", 0.876, 0.8373, 0.5038], ["O", 0.8725, 0.0226, 0.6722], ["Sc", 0.4992, 0.3221, 0.5019], ["Sc", 0.271, 0.8363, 0.4861], ["Sc", 0.0263, 0.8306, 0.8813], ["O", 0.0654, 0.4289, 0.9811], ["O", 0.8973, 0.289, 0.2464], ["Sc", 0.9695, 0.574, 0.9438], ["Sc", 0.4104, 0.1372, 0.0162], ["O", 0.1796, 0.2782, 0.7595], ["Mg", 0.2675, 0.262, 0.2474], ["N", 0.0166, 0.9541, 0.1736], ["O", 0.2769, 0.6849, 0.3846], ["Sc", 0.6524, 0.8241, 0.343], ["Sc", 0.7902, 0.4316, 0.2586], ["Sc", 0.0954, 0.0954, 0.4425], ["Sc", 0.1114, 0.1224, 0.802], ["N", 0.2909, 0.1082, 0.1572], ["Sc", 0.0679, 0.6309, 0.6874], ["O", 0.6288, 0.8675, 0.8719], ["O", 0.1164, 0.9263, 0.4572], ["O", 0.8159, 0.2896, 0.0194], ["Sc", 0.3368, 0.5128, 0.3916], ["Sc", 0.9892, 0.2935, 0.0721], ["O", 0.8158, 0.8285, 0.2582], ["O", 0.5084, 0.1669, 0.6129], ["O", 0.3827, 0.8799, 0.6389], ["Mg", 0.9069, 0.1846, 0.5914], ["O", 0.6928, 0.7547, 0.056], ["Sc", 0.1595, 0.3229, 0.5671], ["O", 0.1051, 0.9418, 0.76], ["O", 0.9342, 0.7627, 0.7365], ["Sc", 0.8525, 0.9136, 0.103], ["O", 0.5489, 0.2364, 0.0989], ["O", 0.1616, 0.4764, 0.4141], ["Sc", 0.8833, 0.6592, 0.2125], ["Sc", 0.033, 0.367, 0.3481], ["N", 0.3168, 0.4799, 0.8938], ["O", 0.6118, 0.4661, 0.0941], ["O", 0.4559, 0.2529, 0.871], ["O", 0.4633, 0.5602, 0.2676], ["O", 0.6467, 0.7252, 0.4837], ["O", 0.9555, 0.5962, 0.5536], ["Sc", 0.5311, 0.7989, 0.7312], ["Sc", 0.0773, 0.6284, 0.4199], ["O", 0.7171, 0.6091, 0.2798], ["O", 0.3767, 0.9693, 0.4161], ["O", 0.6375, 0.9776, 0.4191], ["N", 0.2869, 0.0842, 0.8477], ["Sc", 0.5035, 0.0007, 0.544], ["Sc", 0.5162, 0.371, 0.2241], ["Sc", 0.0066, 0.8932, 0.6161], ["Sc", 0.8041, 0.6983, 0.5854], ["O", 0.2026, 0.5039, 0.6589], ["Sc", 0.7405, 0.9894, 0.7924], ["O", 0.6762, 0.1311, 0.8631], ["O", 0.9833, 0.3367, 0.5243], ["O", 0.6926, 0.7107, 0.7296], ["O", 0.9376, 0.5196, 0.3213], ["Mg", 0.8797, 0.438, 0.6217], ["Sc", 0.6201, 0.555, 0.4387], ["O", 0.9546, 0.7357, 0.0376], ["Mg", 0.8415, 0.1349, 0.2862], ["O", 0.0312, 0.7343, 0.2883], ["O", 0.5167, 0.8023, 0.2282], ["O", 0.0531, 0.1548, 0.978], ["O", 0.7884, 0.2889, 0.6727], ["O", 0.391, 0.3397, 0.3525], ["N", 0.9151, 0.0704, 0.4268], ["O", 0.8664, 0.5174, 0.0972], ["Sc", 0.3883, 0.9782, 0.2331], ["O", 0.1226, 0.6706, 0.8595], ["Sc", 0.5273, 0.838, 0.0173], ["Sc", 0.6326, 0.2628, 0.7474], ["Sc", 0.7674, 0.7518, 0.8886], ["Sc", 0.1216, 0.7882, 0.131], ["O", 0.1249, 0.3435, 0.1838], ["O", 0.4785, 0.6229, 0.7495], ["Sc", 0.354, 0.7016, 0.2126], ["Sc", 0.6959, 0.1624, 0.0368], ["O", 0.4572, 0.6714, 0.0441], ["Sc", 0.7497, 0.4399, 0.9802], ["O", 0.5422, 0.395, 0.6659], ["Sc", 0.5959, 0.6321, 0.1489], ["O", 0.7721, 0.061, 0.1475], ["O", 0.4543, 0.5193, 0.513], ["O", 0.6277, 0.4084, 0.8628], ["Sc", 0.9638, 0.8982, 0.3445], ["Sc", 0.2159, 0.4601, 0.0788], ["O", 0.3374, 0.3235, 0.5947], ["Sc", 0.3588, 0.2117, 0.7369], ["O", 0.2745, 0.8551, 0.1987], ["N", 0.2206, 0.6344, 0.1016], ["Sc", 0.4655, 0.4002, 0.9632], ["O", 0.4928, 0.998, 0.0724], ["O", 0.6322, 0.942, 0.6539], ["Sc", 0.2807, 0.9178, 0.8078], ["O", 0.0883, 0.1447, 0.6119], ["Sc", 0.1523, 0.4333, 0.8186], ["O", 0.7918, 0.5787, 0.8825], ["O", 0.8602, 0.9108, 0.917], ["O", 0.4013, 0.8146, 0.8768], ["Sc", 0.1451, 0.0378, 0.0723], ["Sc", 0.3154, 0.658, 0.9326], ["Mg", 0.775, 0.9796, 0.5274], ["O", 0.7313, 0.5313, 0.5823], ["O", 0.9846, 0.4922, 0.7731], ["O", 0.3622, 0.3693, 0.1121], ["Sc", 0.3834, 0.4908, 0.6821], ["O", 0.1637, 0.244, 0.3951], ["N", 0.6399, 0.3843, 0.3618], ["O", 0.1352, 0.7485, 0.5748], ["O", 0.1695, 0.8846, 0.9748], ["Sc", 0.6405, 0.5394, 0.7411]]}, "run_times": ["r²SCAN and HSE06 on the channel's crystal in our DFT code (8 atoms): 15 s on 16 vCPUs (AMD EPYC).", "melt and quench of the insulator on the channel with PET-MAD, 10 runs (226 atoms): 591 to 1,302 s each on 16 vCPUs (AMD EPYC, Intel Xeon).", "r²SCAN relaxation of the stack in our DFT code, 10 runs (226 atoms): 147 to 537 s each on 16 vCPUs (Intel Xeon).", "melt, quench and vibrations of the glass with PET-MAD, on its energy's gradient, 6 runs (114 atoms): 2,587 to 3,661 s each on 4 vCPUs (AMD EPYC, Intel Xeon).", "r²SCAN relaxation of the glass in our DFT code, 6 runs (114 atoms): 197 to 869 s each on 16 vCPUs (Intel Xeon).", "levels of the glass in our DFT code, once with HSE06 and twice with dielectric-dependent PBE0, 6 runs (114 atoms): 261 to 738 s each on 16 vCPUs (AMD EPYC, Intel Xeon)."]}